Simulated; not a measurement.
{"formula": "Fe2TiGe", "space_group": "Fm-3m", "property": "spin–orbit splittings at the band edges", "method": {"name": "r²SCAN with spin–orbit coupling", "program": "dft", "known_error": "In our tests on 11 semiconductors with no atom heavier than tellurium, r²SCAN's split-off energies were typically 5% under the measured ones (in Carrier and Wei, arXiv:cond-mat/0403409), while its gaps are usually too narrow, and its spin splittings have had only one test against measurement (Sakano et al., arXiv:1205.3005)."}, "notes": ["The bands, and so the gap, were made self-consistent with spin–orbit coupling, with no atom moved.", "The crystal has an inversion, which with time reversal keeps every level twofold, so no band's spins are split.", "The remaining notes are on the crystal's structure and ground state.", "r²SCAN puts the magnetic metals Cr, Fe and Co too low in energy beside many of their compounds, so one that has been made can seem unstable, most of all where that element is among its competing phases.", "In an intermetallic compound, boride, carbide or silicide of a transition metal, the gap in r²SCAN can be too wide as well as too narrow."], "values": {"r²SCAN_gap_without_the_coupling_eV": 0.51, "r²SCAN_gap_with_the_coupling_eV": 0.49, "valence_top_at": "Γ", "conduction_bottom_at": "X", "valence_split_off_energy_eV": 0.03, "valence_spin_splitting_meV": 0, "valence_spin_splitting_coefficient_α_eV_Å": 0, "conduction_spin_splitting_meV": 0, "conduction_spin_splitting_coefficient_α_eV_Å": 0}, "structure": {"cell": {"a": 5.735}, "sites": [["Fe", "8c", 0.25, 0.25, 0.25], ["Ti", "4a", 0, 0, 0], ["Ge", "4b", 0.5, 0.5, 0.5]], "relaxed_in": "r²SCAN", "starting_structure": "a calculated one from the Open Quantum Materials Database"}, "ground_state": {"method": "r²SCAN", "program": "dft", "energy_above_hull_meV_per_atom": 95, "magnetic_order": "none"}, "notes_on_the_results": {"notes": ["Without the coupling, the valence edge at Γ is a threefold level. With it, the edge there is twofold, counting spins, and a fourfold level lies 30 meV lower, which is the split-off energy. The coupling has the reverse of its sign in p orbitals, so papers often give this energy a minus sign.", "Without the coupling, the conduction edge isn't a threefold level that lies clear of the other bands, so it gets no split-off energy."]}, "run_times": {"this_property": ["r²SCAN+SOC single point with band energies (4 atoms, 7×7×7 k-mesh, with a search for the band edges over many further k-points): 4 s on 4 vCPUs (AMD EPYC)."]}}